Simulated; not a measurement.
{"step": "CH3CCH2* → CH3CCH* + H*", "face": "C49-TiSi₂(021)", "about": "Part of a network of reactions for the thermal atomic layer deposition of TiSi2 on itself. The slab was cut from the crystal at rev-vdW-DF2's lattice (a = 3.537, b = 13.585, c = 3.572 Å), and is 8.6 Å thick, with its lowest 56% of atoms held and Si outermost. In rev-vdW-DF2 it had the lowest surface energy, by only 0.1%, of 34 endings of 9 low-index faces that aren't polar, each in its smallest cell, at chemical potentials midway between those of the film's equilibria with its two neighbouring solids. In rev-vdW-DF2's tests of this slab with Cl, CO and an adatom, a finer k-mesh than the energies' moved an energy of adsorption by up to 0.010 eV (0.7%), a wider cell (where the site was the same) by 0.01 eV (0.8%), and more held layers by 0.04 eV (3.3%), where the percentages are of those energies' mean size. By rev-vdW-DF2's static energies this ending would take up more Si even at the film's Si-poor limit, so a lone fragment here binds to a face that would probably be partly covered. The solid TiSi2 of a cycle's reactions is the usual form, against which this one's static energy is -0.015 eV an atom in rev-vdW-DF2. The film is taken to be this form of the crystal, though it may grow in another, or be amorphous.", "method": "Plane-wave PAW DFT in our DFT code. rev-vdW-DF2 made the structures and vibrations, from starts that learned potentials proposed, and r²SCAN+rVV10, optB88-vdW and RPBE are single points on those structures. optB88-vdW is close kin to rev-vdW-DF2, so their agreement shows little, and RPBE has no dispersion, so it binds large fragments too weakly. A star marks what is adsorbed. Each fragment is alone in its cell on a clean face, where a film that grows is crowded and rough. Energies are electronic, with no zero-point energy unless they say so. The slab is Ti30Si60, with its lowest 50 atoms held, in a cell of 1.36 nm² by 25 Å, with a dipole correction. Its k-mesh is 2×2 shifted for structures and 3×3 for energies, which are extrapolated from a Gaussian smearing of 0.2 eV. Each energy had a search for lower electronic states. rev-vdW-DF2's also tested for a magnet, and the other methods have spin only where it found one. Wavenumbers are with the slab held still, so by the reduced mass the stretch of a bond to one of its atoms is too low, by up to about half where that atom is much the lighter. Reactants and products are each at their lowest found, and apart, from runs that aren't among those timed here. Atoms count as bonded within 1.22 times the sum of their covalent radii plus 0.1 Å, and hollows of different stacking aren't told apart.", "search": "The learned potential PET-MAD began 18 scans and 40 guesses with the bonds half made, and refined the lowest, which it also tried at 24 other places. Another learned potential climbed from 32 copies of the lowest tops. DFT tried 1 of the lowest paths, and a lower one may exist. Moves between sites and conformers are taken to be faster than the step. One calculator jumped between all these structures, which is the likely cause of any warning on its trajectory's energy.", "known_errors": ["Against 15 barriers of small molecules on Ru, Rh, Ir and NiAl, derived from measurements (three are those of functionals that match molecular beams, one of them RPBE), the mean absolute error was 0.41 eV (46% of the mean size) in rev-vdW-DF2, 0.50 (55%) in r²SCAN+rVV10, 0.35 (39%) in optB88-vdW and 0.16 (18%) in RPBE. On average rev-vdW-DF2 put the 7 from the gas 0.56 eV (77%) too low, the 5 splittings on the surface 0.29 eV (31%) too low and the 3 recombinations 0.28 eV (22%) too high. In rev-vdW-DF2, 29 differences between them of over 0.2 eV (0.87 on average) were 58% off, and 86% had the right sign. So rev-vdW-DF2 missed our pass mark (0.2 eV and 25%, with differences under 50% off and 85% right in sign). RPBE met it. Trends between faces are barely tested. No measured case had a halogen, a precursor or a large ligand, or was on Mo or a silicide.", "A random 162 steps were searched again on PET-MAD alone, about three times as hard and from another seed. In rev-vdW-DF2 its top was over 0.1 eV lower (about 14% of a typical barrier) in 24, and that much higher in 11. Only 10 of the lower ones were converged saddles that lead to the products, and those were at most 0.5 eV lower.", "As a test of the program alone, VASP made r²SCAN+rVV10 single points on the same structures for 1099 steps of smaller fragments without spin. Its barriers differed from our DFT code's by a mean 0.004 eV (0.6% of their mean size), and by at most 0.03."], "outcome": "The top is a saddle that was converged on DFT's forces, with a negative curvature along its mode. DFT relaxations from its two sides gave the structures before and after it. Those could stop at 0.05 eV/Å, so either may be a shelf and no true minimum.", "top_above_the_reactants_eV": {"rev-vdW-DF2": 0.53, "r²SCAN+rVV10": 0.56, "optB88-vdW": 0.62, "RPBE": 0.68, "range": "0.15 eV, 25% of their mean size (0.09 eV without RPBE)"}, "reaction_energy_eV": {"rev-vdW-DF2": -0.04, "r²SCAN+rVV10": -0.15, "optB88-vdW": -0.01, "RPBE": -0.02, "range": "0.14 eV, of values near zero (0.14 eV without RPBE)", "signs": "too near zero to tell"}, "rates": {"about": "By transition-state theory, at kT/h over the highest in free energy of the top and the two sides, with no tunnelling, diffusion or count of equivalent paths. Where two fragments meet, a constant is per site, and is to be multiplied by both coverages. The adsorbate's atoms vibrate harmonically on a rigid slab, with imaginary modes and those under 50 cm⁻¹ raised to that, which understates the entropy of what is loosely bound.", "°C": [200, 300, 400], "forward": {"rev-vdW-DF2_zero_point_change_to_the_top_eV": -0.19, "rev-vdW-DF2_prefactor_over_the_top_at_300_°C_per_s": "3.6e+12", "log10_rate_constant_per_s": {"rev-vdW-DF2": [8.8, 9.5, 10.0], "r²SCAN+rVV10": [8.5, 9.3, 9.8], "optB88-vdW": [7.9, 8.7, 9.4], "RPBE": [7.3, 8.3, 8.9], "range": [1.5, 1.2, 1.1], "range_without_RPBE": [0.9, 0.8, 0.6]}}, "backward": {"rev-vdW-DF2_zero_point_change_to_the_top_eV": -0.08, "rev-vdW-DF2_prefactor_over_the_top_at_300_°C_per_s": "8.0e+12", "log10_rate_constant_per_s": {"rev-vdW-DF2": [7.5, 8.5, 9.2], "r²SCAN+rVV10": [6.0, 7.3, 8.1], "optB88-vdW": [6.9, 8.0, 8.7], "RPBE": [6.3, 7.5, 8.3], "range": [1.5, 1.2, 1.1], "range_without_RPBE": [1.5, 1.2, 1.1]}}}, "in_rev-vdW-DF2": {"apart": {"CH3CCH2*": "C to 1 Ti; C to 1 Si and 1 Ti", "CH3CCH*": "C to 1 Si and 1 Ti (×2)", "H*": "H to 1 Si"}, "along_the_path": {"before": {"eV_against_the_top_on_the_structures_mesh": -0.41, "parting_C1–H3_Å": 1.13, "bonded": "C to 1 Si and 1 Ti (×2)"}, "top": {"eV_against_the_top_on_the_structures_mesh": 0.0, "parting_C1–H3_Å": 1.61, "bonded": "C to 1 Si and 2 Ti; H to 1 Si and 1 Ti; C to 1 Si and 1 Ti"}, "after": {"eV_against_the_top_on_the_structures_mesh": -0.22, "parting_C1–H3_Å": 2.45, "bonded": "C to 1 Si and 2 Ti; H to 1 Si; C to 1 Si and 1 Ti"}}, "at_the_top": {"bonds_to_the_slab_Å": {"C1–Si(s)": [2.09], "C1–Ti(s)": [2.38, 2.44], "H3–Si(s)": [1.77], "H3–Ti(s)": [1.93], "C4–Si(s)": [1.89], "C4–Ti(s)": [2.22]}, "own_bonds_Å": {"C1–H2": 1.11, "C1–C4": 1.48, "C4–C5": 1.52, "C5–H6": 1.1, "C5–H7": 1.1, "C5–H8": 1.1}, "bader_charge_e": -1.82, "bader_charges_e": {"C1": -0.77, "H2": 0.06, "H3": -0.27, "C4": -0.88, "C5": 0.03, "H6": 0.01, "H7": 0.01, "H8": 0.0}, "work_function_eV": {"clean": 4.95, "with_it": 4.56}, "d_band_centre_of_the_bonded_atoms_when_clean_eV": 1.01, "largest_move_of_a_slab_atom_Å": 0.18, "wavenumbers_cm-1": "892i 129 171 202 278 312 398 479 559 744 852 981 995 1028 1099 1151 1249 1350 1422 1425 2876 2902 2957 2993", "structure_Å": "C1 0.00 0.00 0.66; H2 0.01 0.46 1.67; H3 -1.59 0.04 0.43; C4 0.31 -1.44 0.80; C5 0.88 -1.89 2.14; H6 0.09 -1.96 2.90; H7 1.36 -2.88 2.06; H8 1.65 -1.18 2.50; Ti(s) -1.23 1.27 -1.01; Ti(s) 1.40 -0.88 -1.04; Si(s) 1.26 1.54 0.02; Si(s) -3.00 -0.63 -0.41; Si(s) -0.37 -2.78 -0.34"}}, "run_times": ["a search for a fragment's poses with the learned potential PET-MAD (98 atoms): 1,105 s on 16 vCPUs (Intel Xeon).", "a search for a step's saddles with the learned potential PET-MAD (98 atoms): 954 s on 16 vCPUs (AMD EPYC).", "rev-vdW-DF2 search for a saddle and its ends in our DFT code, with the learned potential PET-MAD choosing the steps (98 atoms): 361 s on 16 vCPUs (AMD EPYC).", "rev-vdW-DF2 relaxation of a slab in our DFT code (90 atoms): 52 s on 16 vCPUs (Intel Xeon).", "rev-vdW-DF2 single point on a slab in our DFT code, with a search for lower electronic states, 3 runs (90 to 98 atoms): 31 to 336 s each on 16 vCPUs (AMD EPYC, Intel Xeon).", "r²SCAN+rVV10 single point on a slab in our DFT code, with a search for lower electronic states, 2 runs (90 to 98 atoms): 119 to 141 s each on 16 vCPUs (AMD EPYC).", "optB88-vdW single point on a slab in our DFT code, with a search for lower electronic states, 2 runs (90 to 98 atoms): 33 to 171 s each on 16 vCPUs (AMD EPYC, Intel Xeon).", "RPBE single point on a slab in our DFT code, with a search for lower electronic states, 2 runs (90 to 98 atoms): 44 to 79 s each on 16 vCPUs (AMD EPYC).", "searches for saddles and their ends with a learned potential, and not DFT (98 atoms): 21 s on one shared H100.", "rev-vdW-DF2 force constants of an adsorbate by finite differences in our DFT code, 2 runs (98 atoms): 443 to 768 s each on 16 vCPUs (AMD EPYC, Intel Xeon)."]}